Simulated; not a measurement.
{"formula": "Sr2Pd4InSn", "space_group": "P-3m1", "property": "optical response and colour of a metal", "method": {"name": "r²SCAN", "program": "dft", "known_error": "In our tests on 21 metals, its reflectance near 633 nm missed the measured one by 4 percentage points in the median, but by 19 to 28 in copper, TiN and AuAl₂, and in an earlier test by 38 in VN."}, "notes": ["The spectrum is that of independent particles, without local fields or spin–orbit coupling. The free electrons' damping isn't calculated, but taken as 0.1 eV. The transitions between bands are smeared by 0.1 eV, and their lifetimes, which would smooth peaks and dips, are left out.", "A reflectance is a flat surface's at normal incidence, and the colour is that of its mirror reflection in daylight. They and ε are means over polarisations. The film is free-standing and has that mean ε, and the sunlight is AM1.5G. The sphere is far smaller than the wavelength, and a value for a range is a mean over photon energy.", "The lowest plasmon is taken as the first energy at which ε₁ rises through zero with an ε₂ under 2, or under 5 if that zero is sharp. The strongest peak of energy loss can lie far higher. Over 8 eV ε₁ often grazes zero, so the plasmon can be many eV wide, and another zero could have counted. Its energy hasn't been tested against measurement."], "structure": {"cell": {"a": 4.605, "c": 10.422}, "sites": [["Sr", "2d", "1/3", "2/3", 0.25], ["Pd", "2d", "1/3", "2/3", 0.5487], ["Pd", "2d", "1/3", "2/3", 0.951], ["In", "1a", 0, 0, 0], ["Sn", "1b", 0, 0, 0.5]], "relaxed_in": "r²SCAN", "starting_structure": "a calculated one from the Open Quantum Materials Database"}, "values": {"unscreened_plasma_energy_of_free_electrons_eV": 5.71, "least_unscreened_plasma_energy_over_polarisations_eV": 2.7, "polarisation_of_plasmon_and_onset": "across c", "lowest_plasmon_eV": 10.16, "interband_onset_eV": null, "reflectance_percent": {"450 nm": 39, "550 nm": 52, "633 nm": 54, "650 nm": 56}, "permittivity_at_633_nm": {"ε1": -3.2, "ε2": 6.2}, "interband_ε2": {"0.5 eV": 25, "0.75 eV": 10, "1 eV": 7.1, "1.25 eV": 7.7, "1.5 eV": 4.1, "2 eV": 6.1, "3 eV": 5.8, "5 eV": 4.6}, "plasmonic_quality_−ε1/ε2_at_633_nm": 0.51, "colour_CIELAB": {"L*": 76, "a*": -3, "b*": 12, "C*": 12}, "sunlight_absorbed_by_an_opaque_piece_percent": 36, "daylight_through_a_10_nm_film_percent": 50, "width_of_hyperbolic_range_eV": 0.0, "absorption_of_a_small_sphere_in_water_um2_per_um3": {"400 to 700 nm": 34, "700 to 1350 nm": 6.0}, "mean_interband_ε2_from_800_to_2500_nm": 9.3}, "ground_state": {"method": "r²SCAN", "program": "dft", "energy_above_hull_meV_per_atom": 21, "magnetic_order": "none"}, "notes_on_the_results": {"notes": ["The free electrons' plasma energy is 5.71 eV (6.7 across c and 2.7 along c). The plasmon is given for light polarised across c, where the crystal conducts best. That polarisation's ε₁ first rises through zero at 4.25 eV, but with an ε₂ of 3.4 that is too damped to count as a plasmon. With such a loss a zero counts only if its width is under a fifth of its energy, and this one's width is 1.33 eV. The lowest zero that is sharp, or has little loss, is the plasmon at 10.16 eV.", "Up to 8 eV, the mean ε₂ of the transitions between bands has local peaks of 11 at 1.1 eV and 7.2 at 2.2 eV. For light polarised across c, the ε₂ of the transitions between bands is already over 1 at 0.3 eV, the lowest energy that is looked at, so no onset is given. A clear window, in which it stays under 1 just above the plasmon, is looked for only where the plasmon lies under 5 eV.", "At 633 nm, by axis, ε is −6.5 + 5.6i across c and 3.6 + 7.5i along c. Depending on the polarisation, it reflects 65% across c and 31% along c, a contrast of 34 points.", "Between 0.5 and 5 eV, a small sphere of it in water absorbs with its most prominent peak at 4.04 eV, where its cross-section for each volume is 69 μm² per μm³ and ε is −1.0 + 3.7i for the polarisation that absorbs most. The sphere's plasmon needs ε₁ near −3.5 and a small ε₂.", "From 1.60 eV to 4.24 eV, ε₁ is negative for one polarisation and positive for another, and that is the widest of several such stretches. But to count as hyperbolic it has to be larger in size than ε₂ in both, and no such range is 0.05 eV wide. Within that stretch it comes nearest at 1.92 eV, where ε is −7.0 + 5.3i across c and 3.5 + 7.3i along c."]}, "run_times": {"this_property": ["r²SCAN single point with independent-particle optics (8 atoms, 450 k-points, 146 bands, k·p interpolation between the k-points): 1.8 min on 4 vCPUs (AMD EPYC)."]}}